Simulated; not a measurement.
{"formula": "C8H20AlN3", "space_group": "P-1", "property": "spin–orbit splittings at the band edges", "method": {"name": "r²SCAN with spin–orbit coupling", "program": "dft", "known_error": "In our tests on 11 semiconductors with no atom heavier than tellurium, r²SCAN's split-off energies were typically 5% under the measured ones (in Carrier and Wei, arXiv:cond-mat/0403409), while its gaps are usually too narrow, and its spin splittings have had only one test against measurement (Sakano et al., arXiv:1205.3005)."}, "notes": ["The bands, and so the gap, were made self-consistent with spin–orbit coupling, with no atom moved.", "The crystal has an inversion, which with time reversal keeps every level twofold, so no band's spins are split.", "Coordinates of k are in the reciprocal axes of the conventional cell.", "The remaining notes are on the crystal's structure and ground state.", "In a crystal of molecules, the gap in r²SCAN+rVV10 was typically 35 to 45% narrower than by G₀W₀ in our tests."], "values": {"r²SCAN_gap_without_the_coupling_eV": 4.57, "r²SCAN_gap_with_the_coupling_eV": 4.57, "valence_top_at": "zone-boundary point k = (0, 0.5, 0.5)", "conduction_bottom_at": "Γ", "valence_spin_splitting_meV": 0, "valence_spin_splitting_coefficient_α_eV_Å": 0, "conduction_spin_splitting_meV": 0, "conduction_spin_splitting_coefficient_α_eV_Å": 0}, "structure": {"cell": {"a": 6.503, "b": 8.953, "c": 9.583, "alpha": 78.19, "beta": 73.26, "gamma": 74.94}, "sites": [["N", "2i", 0.0029, 0.4279, 0.3321], ["N", "2i", 0.0352, 0.3064, 0.1126], ["N", "2i", 0.1251, 0.1505, 0.3342], ["H", "2i", 0.0556, 0.8034, 0.2058], ["H", "2i", 0.114, 0.2719, 0.5015], ["H", "2i", 0.1289, 0.0597, 0.8861], ["H", "2i", 0.1876, 0.8036, 0.9296], ["H", "2i", 0.2024, 0.4681, 0.128], ["H", "2i", 0.174, 0.0644, 0.1385], ["H", "2i", 0.2116, 0.5531, 0.4617], ["H", "2i", 0.2274, 0.1511, 0.7083], ["H", "2i", 0.2298, 0.7875, 0.7413], ["H", "2i", 0.2105, 0.9944, 0.5127], ["H", "2i", 0.2431, 0.9083, 0.3553], ["H", "2i", 0.3051, 0.6452, 0.5721], ["H", "2i", 0.3067, 0.6198, 0.8664], ["H", "2i", 0.319, 0.4409, 0.609], ["H", "2i", 0.3204, 0.3057, 0.3359], ["H", "2i", 0.3531, 0.1894, 0.1301], ["H", "2i", 0.4384, 0.0146, 0.3576], ["H", "2i", 0.4346, 0.7916, 0.1175], ["H", "2i", 0.4402, 0.6178, 0.2412], ["H", "2i", 0.5165, 0.387, 0.9469], ["Al", "2i", 0.162, 0.3413, 0.8923], ["C", "2i", 0.0319, 0.4531, 0.1742], ["C", "2i", 0.1087, 0.1713, 0.8136], ["C", "2i", 0.1489, 0.2894, 0.3814], ["C", "2i", 0.1866, 0.7284, 0.8537], ["C", "2i", 0.1843, 0.1697, 0.175], ["C", "2i", 0.2198, 0.5534, 0.574], ["C", "2i", 0.2624, 0.0101, 0.3927], ["C", "2i", 0.4789, 0.3312, 0.8685]], "relaxed_in": "r²SCAN+rVV10", "starting_structure": "a measured one from the Crystallography Open Database"}, "ground_state": {"method": "r²SCAN+rVV10", "program": "dft", "energy_above_hull_meV_per_atom": 210, "magnetic_order": "none"}, "notes_on_the_results": {"notes": ["Without the coupling, neither edge is a threefold level that lies clear of the other bands, so no split-off energy is given.", "The remaining notes are on the crystal's structure and ground state.", "Its volume ends 5% smaller than in the measured structure from which it began. The calculation leaves out thermal and zero-point expansion."]}, "run_times": {"this_property": ["r²SCAN single point, 2 runs (64 atoms): 6 s (18 k-points) and 17 s (96 k-points) on 16 vCPUs (AMD EPYC).", "r²SCAN single point with band energies, 2 runs (64 atoms, 18 k-points): 10 s (bands at 29 k-points) and 21 s (bands at 90 k-points) on 16 vCPUs.", "r²SCAN+SOC single point with band energies (64 atoms, 18 k-points, with a search for the band edges over many further k-points): 13 s on 16 vCPUs (AMD EPYC).", "Together these used 18 vCPU-minutes."]}}